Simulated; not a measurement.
{"formula": "AsTe", "space_group": "Fm-3m", "property": "core-level shift in X-ray photoemission", "of": {"line": "As 3d", "reference": "arsenic, in space group 166"}, "method": {"name": "r²SCAN without spin–orbit coupling, with a core electron lifted to the Fermi level on one atom in a supercell of 32 atoms, and the valence electrons relaxed (ΔSCF). Our own script subtracts the reference crystal's result", "program": "VASP 6.6.1", "known_error": "In our tests on 43 lines of metals it missed the measured shifts by 0.3 eV on average, and Pd's and Pt's in intermetallics were about 0.6 too high."}, "notes": ["A positive shift is a higher binding energy than the reference's. The initial-state part is from the level's depth in the ground state, and the screening part is positive where the hole is screened less well than in the reference. Satellites, vibrations and surfaces are left out.", "The level's depth is from the crystal's own cell, and the screening part from two runs of the supercell with the same settings, with the hole and without. There the hole's atom is a species of its own, and the others may have softer PAW files.", "The reference was calculated at its measured structure.", "The remaining notes are on the crystal's structure and ground state.", "A real form can lie above another if it is made at high pressure or temperature. DFT can also misrank two forms, as r²SCAN puts rutile above anatase, and hcp Co above bcc."], "caution": "Some of these results are doubtful; see the notes after them.", "structure": {"cell": {"a": 5.875}, "sites": [["As", "4a", 0, 0, 0], ["Te", "4b", 0.5, 0.5, 0.5]], "relaxed_in": "r²SCAN+rVV10", "starting_structure": "a calculated one from the Materials Project"}, "values": {"binding_energy_from_the_fermi_level_eV": 40.8, "binding_energy_shift_eV": -0.9, "initial_state_part_eV": -0.31, "screening_part_eV": -0.59, "counted_from": "the Fermi level", "reference_counted_from": "the Fermi level"}, "ground_state": {"method": "r²SCAN+rVV10", "program": "our DFT code", "energy_above_hull_meV_per_atom": 125, "magnetic_order": "none"}, "notes_on_the_results": {"notes": ["In the supercell of the reference, arsenic, the hole raises the Fermi level by 0.2 eV, so these energies may all be too low by up to that much.", "The remaining notes are on the crystal's structure and ground state.", "Another structure of this formula, one built by analogy with a form of SbTe, in space group P-3m1, whose strongest bonds, judged by their lengths, form layers, lies 88 meV per atom below the crystal."]}, "run_times": {"this_property": ["VASP, r²SCAN ground state with its core levels, 2 runs (2 atoms): 16 s (16×16×16 k-mesh) and 33 s (5,488 k-points) on 16 vCPUs (AMD EPYC).", "VASP, r²SCAN ΔSCF core-level binding energy from a ground state and a core-hole run, 2 runs (32 atoms): 54 s (3×3×3 k-mesh) and 2.6 min (28 k-points) on 16 vCPUs (AMD EPYC).", "Together these used 69 vCPU-minutes.", "Its runs, timed or not, include those on its reference."]}}